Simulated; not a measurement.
{"formula": "La2AuAs", "space_group": "Cmcm", "property": "orbital make-up of the electronic states", "method": {"name": "r²SCAN+rVV10, with Löwdin's projections of the states", "program": "our DFT code", "known_error": "In our tests on 61 crystals, our DFT code and VASP agreed within 0.05 eV on a centre and 1 point on a share nine times in ten, but another choice of orbitals often changes a share by 10 to 60% of itself, and typically moves a centre by 0.1 eV, or by 0.3 for an early metal's d and 0.7 for a metal's p."}, "notes": ["Our DFT code projects the states on free atoms' orbitals, made orthogonal by Löwdin's method, and our own script averages over energy, so counts and shares are approximate.", "A shell's centre is the mean energy of the middle 80% of its filled states, over all its element's atoms, and its marks are the means around their 10% and 90% points. Its count includes its share of the bonds, so a formally empty shell has one too.", "Energies are from the Fermi level, and states are counted down to −12 eV, or −17 for La 5d, As 4s and As 4p. A shell may have gaps between its marks, so its centre is a mean and needn't be a level. Weight in a distant band can pull a mark far out, and the centre too.", "Densities of states are of both spins, and are converged to about 5%, except beside narrow peaks and in dips. Those at the Fermi level are averaged over about 0.1 eV, so beside a steep edge they take in its tail.", "The rest of the states lies in shells that aren't named, such as most elements' outer s, or in no orbital, as between the atoms. Most metals' empty p shells aren't projected on, so their neighbours' counts and shares take in part of that weight.", "The d shell of La is wide enough to take in part of the neighbours' states, so its weight in the filled states and at the Fermi level can be too high.", "The f shell of La is empty in the free atom, so its count is mixed in from other states, and its weight in the filled states and at the Fermi level depends much on the projection.", "These states are calculated without spin–orbit coupling, which would split Au 5d."], "values": {"filled_shells": {"La 5d": {"electrons_per_atom": 2.1, "centre_eV": null, "lower_mark_eV": null, "upper_mark_eV": -0.2}, "La 4f": {"electrons_per_atom": 0.2, "centre_eV": -2.08, "lower_mark_eV": -5.5, "upper_mark_eV": -0.2}, "Au 5d": {"electrons_per_atom": 9.5, "centre_eV": -4.95, "lower_mark_eV": -5.6, "upper_mark_eV": -4.1}, "As 4s": {"electrons_per_atom": 1.5, "centre_eV": -10.25, "lower_mark_eV": -10.5, "upper_mark_eV": -9.9}, "As 4p": {"electrons_per_atom": 3.7, "centre_eV": -2.32, "lower_mark_eV": -3.3, "upper_mark_eV": -1.6}}, "states_at_the_fermi_level_per_eV_per_atom": 0.59, "mean_states_per_eV_per_atom_in_ranges_from_the_fermi_level": {"−1.5 to 0 eV": 0.38, "−0.3 to 0 eV": 0.68, "0 to 0.3 eV": 0.59, "0 to 1.5 eV": 0.8}, "shares_at_the_fermi_level_percent": {"La 5d": 63, "La 4f": 6, "As 4p": 4, "Au 5d": 2, "the rest": 24}, "states_at_the_fermi_level_per_eV_per_atom_of_its_element": {"La 5d": 0.74, "La 4f": 0.074, "Au 5d": 0.041, "As 4s": 0.008, "As 4p": 0.1}}, "structure": {"cell": {"a": 4.188, "b": 24.567, "c": 4.444}, "sites": [["La", "4c", 0, 0.0668, 0.25], ["La", "4c", 0, 0.3119, 0.25], ["Au", "4c", 0, 0.4584, 0.25], ["As", "4c", 0, 0.1881, 0.25]], "relaxed_in": "r²SCAN+rVV10", "starting_structure": "a calculated one from the Alexandria database"}, "ground_state": {"method": "r²SCAN+rVV10", "program": "our DFT code", "energy_above_hull_meV_per_atom": 44, "magnetic_order": "none"}, "notes_on_the_results": {"notes": ["Part of La 5d lies far down, among the s bands, which pull its lower mark down to −6.7 eV, and can pull its centre too, which comes out at −2.31 eV, so neither is given as a value.", "Within 1.5 eV of the Fermi level the density of states, per eV and atom and averaged over about 0.1 eV, is highest (1.14) at +1.35 eV. Within 1.5 eV of the Fermi level it is lowest (0.15) at −1.25 eV."]}, "run_times": {"this_property": ["Our DFT code, r²SCAN+rVV10 single point with density of states (8 atoms, 648 k-points, 3,840-point k-mesh for the density of states): 65 s on 16 vCPUs (AMD EPYC)."]}}